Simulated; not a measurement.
{"formula": "Zr4Co7Ge6", "space_group": "Im-3m", "property": "electric field gradients and quadrupole couplings", "method": {"name": "r²SCAN", "program": "dft", "known_error": "In our tests on 74 crystals, none a known magnet or with a U, 83 quadrupole couplings lay typically 10% from the measured ones, but small ones can be far off, and in four salts with nearly degenerate d orbitals Fe's Mössbauer splittings were mostly 1.6 to 3 times too large."}, "notes": ["The gradients are for atoms at rest. Vzz is the tensor's principal value of largest size. A coupling is the size of eQVzz/h, for the isotope's tabulated quadrupole moment Q (Stone, IAEA, INDC(NDS)-0833, 2021). A site's number counts its element's sites in the structure's order.", "The remaining notes are on the crystal's structure and ground state.", "r²SCAN can give a metal moments that are too large, or that the real one lacks, and can choose the wrong order."], "caution": "Some of these results are doubtful; see the notes after them.", "structure": {"cell": {"a": 7.852}, "sites": [["Zr", "8c", 0.25, 0.25, 0.25], ["Co", "2a", 0, 0, 0], ["Co", "12d", 0.25, 0, 0.5], ["Ge", "12e", 0.3171, 0, 0]], "relaxed_in": "r²SCAN", "starting_structure": "a calculated one from the Materials Project"}, "values": {"sites": {"Zr": {"Vzz_1e21_V_per_m2": 13.6, "asymmetry": 0.01, "isotope": "91Zr", "quadrupole_coupling_size_MHz": 58.0, "highest_NQR_line_MHz": 17.4}, "Co1": {"Vzz_1e21_V_per_m2": 0.15, "asymmetry": 0.0, "Vzz_axis": "along ⟨100⟩ (towards a neighbouring Ge)", "isotope": "59Co", "quadrupole_coupling_size_MHz": 1.51, "highest_NQR_line_MHz": 0.324}, "Co2": {"Vzz_1e21_V_per_m2": 2.73, "asymmetry": 0.0, "Vzz_axis": "along ⟨100⟩", "isotope": "59Co", "quadrupole_coupling_size_MHz": 27.7, "highest_NQR_line_MHz": 5.94}, "Ge": {"Vzz_1e21_V_per_m2": 5.67, "asymmetry": 0.0, "isotope": "73Ge", "quadrupole_coupling_size_MHz": 26.9, "highest_NQR_line_MHz": 4.48}}}, "ground_state": {"method": "r²SCAN", "program": "dft", "energy_above_hull_meV_per_atom": 0, "magnetic_order": "ferrimagnetic"}, "notes_on_the_results": {"notes": ["By Löwdin's projections, Co1's d orbitals hold 7.98 electrons, and dxy + dx²−y² − (dxz + dyz)/2 − dz² is −0.01, with z along the axis of Vzz; Co2's d orbitals hold 7.86 electrons, and dxy + dx²−y² − (dxz + dyz)/2 − dz² is +0.09, with z along the axis of Vzz. These counts move charge from anions to cations, so they compare only between sites with like neighbours, and to about 0.03 electron. A positive imbalance makes Vzz more positive, but uneven p orbitals, which aren't counted, often outweigh it.", "The structure's symmetry would allow no gradient at Co1, but the magnetic order, or a distortion too slight to be shown, breaks that symmetry.", "At Zr and Ge, a coarser mesh of k-points may change the gradient by up to a quarter, or by 0.04 × 10²¹ V/m² where it is small.", "The gradients are those of the magnetic state, whose order, uneven filling of the orbitals or slight distortion can give a site a gradient or an asymmetry that the structure's symmetry forbids. Where it makes a site's atoms differ, the largest is given. Vzz runs from +2.10 to +2.73 at Co2 and from +4.85 to +5.67 at Ge. An NQR line leaves out the hyperfine field of that order, which would split it.", "The remaining notes are on the crystal's structure and ground state.", "A non-collinear magnetic order, of which none was calculated, is likely to be lower.", "In its magnetic order, a distortion strains the crystal by up to 0.4% and shifts atoms by up to 0.02 Å, which is averaged out in the structure that is given."]}, "run_times": {"this_property": ["r²SCAN single point with electric field gradients, 2 runs (17 atoms, spin-polarised): 75 s (8×8×8 k-mesh) and 96 s (768 k-points) on 16 vCPUs (AMD EPYC).", "r²SCAN single point (17 atoms, 8×8×8 k-mesh, spin-polarised): 83 s on 16 vCPUs (AMD EPYC).", "Together these used 68 vCPU-minutes."]}}